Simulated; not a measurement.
{"formula": "W2C", "space_group": "P-31m", "property": "Bader charges", "method": {"name": "r²SCAN, with Bader's analysis of the density", "program": "our DFT code", "known_error": "In our tests on over 100 crystals, our DFT code's and VASP's mean charges of an element differed by 0.01 e in the median, and by about 0.3 e at most, in perchlorates, where our DFT code's match a calculation with all the electrons."}, "notes": ["Sites are numbered by element in the order of the structure's list, and are given only where an element's atoms differ by 0.05 e or more.", "A Bader charge is not an oxidation state: in a salt it's usually smaller, and in an alloy it also counts how the atoms share the space.", "Our own script averages the atoms' charges, and gives any maximum of the density on a bond between two like atoms of a non-metal or metalloid to those atoms.", "Electrons between the atoms, as in an electride, count as an atom's unless the density has a maximum there.", "The values leave out spin–orbit coupling."], "caution": "The crystal's structure or ground state is in some doubt; see the notes after the results.", "structure": {"cell": {"a": 5.223, "c": 4.749}, "sites": [["W", "6k", 0.3321, 0, 0.2474], ["C", "1a", 0, 0, 0], ["C", "2d", "1/3", "2/3", 0.5]], "relaxed_in": "r²SCAN", "starting_structure": "a calculated one from the Open Quantum Materials Database"}, "values": {"mean_charges_e": {"W": 0.88, "C": -1.76}, "charges_of_unlike_sites_e": {"C1": -1.81, "C2": -1.74}, "mean_basin_volumes_Å3": {"W": 14.2, "C": 9.1}}, "ground_state": {"method": "r²SCAN", "program": "our DFT code", "energy_above_hull_meV_per_atom": 127, "magnetic_order": "none"}, "notes_on_the_results": {"notes": ["The remaining notes are on the crystal's structure and ground state.", "Another structure of this formula, one from the Materials Project in space group Pbcn, lies 16 meV per atom below the crystal."]}, "run_times": {"this_property": ["Our DFT code, r²SCAN single point with Bader charges (9 atoms, 1,100 k-points): 51 s on 4 vCPUs (Intel Xeon)."]}}